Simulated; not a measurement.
{"formula": "Zr2Ru4Ga3", "space_group": "C2/m", "property": "Mössbauer parameters", "of": {"nucleus": "99Ru"}, "method": {"name": "r²SCAN", "program": "dft", "known_error": "In our tests its isomer shifts missed 11 measured ones by 0.06 mm/s on average, of a range of 1.9."}, "notes": ["The parameters are for atoms at rest. Velocities are for the γ ray of 89.4 keV. The coupling is eQVzz, for the excited level's tabulated quadrupole moment Q of +231 mb (Stone, IAEA, INDC(NDS)-0833, 2021). A site's number counts its element's sites in the structure's order.", "The hyperfine field rests on the calculated magnetic order, leaves out its orbital and dipolar parts, which can be as large, and isn't given as a value. In our tests on two oxides, with parallel spins, it was 0.9 and 2.9 times the measured one.", "The isomer shift is against Ru metal, from the density at the nucleus by a straight line that is fitted to the measured shifts of 11 sites. Four of those are complex ions, which we calculated in salts of our own choice. We haven't compared this nucleus's calculated couplings with measured ones.", "The gradients are those of the magnetic state, whose order, uneven filling of the orbitals or slight distortion can give a site a gradient or an asymmetry that the structure's symmetry forbids."], "caution": "The crystal's structure or ground state is in some doubt; see the notes after the results.", "values": {"sites": {"Ru1": {"isomer_shift_mm_per_s": -0.35, "quadrupole_coupling_mm_per_s": -0.32, "Vzz_1e21_V_per_m2": -4.2, "asymmetry": 0.32, "Vzz_axis": "along b", "contact_hyperfine_field_T": null}, "Ru2": {"isomer_shift_mm_per_s": -0.46, "quadrupole_coupling_mm_per_s": 0.07, "Vzz_1e21_V_per_m2": 0.94, "asymmetry": 0.26, "Vzz_axis": "at 44° to its shortest bond (to Ga)", "contact_hyperfine_field_T": null}}, "mean_isomer_shift_mm_per_s": -0.41}, "structure": {"cell": {"a": 7.997, "b": 4.354, "c": 8.061, "beta": 97.01}, "sites": [["Zr", "4i", 0.3112, 0, 0.7744], ["Ru", "4i", 0.039, 0, 0.3507], ["Ru", "4i", 0.349, 0, 0.1075], ["Ga", "2a", 0, 0, 0], ["Ga", "4i", 0.3595, 0, 0.4223]], "relaxed_in": "r²SCAN", "starting_structure": "a calculated one from the Alexandria database"}, "ground_state": {"method": "r²SCAN", "program": "dft", "energy_above_hull_meV_per_atom": 65, "magnetic_order": "ferromagnetic", "kind_of_order_is_decided_in_this_method": false}, "notes_on_the_results": {"notes": ["At Ru1 the calculation gives a contact hyperfine field of −4.7 T, counted as positive along the crystal's net spin moment.", "At Ru2 the calculation gives a contact hyperfine field of −0.7 T, counted as positive along the crystal's net spin moment.", "By Löwdin's projections, Ru1's d orbitals hold 7.42 electrons, and dxy + dx²−y² − (dxz + dyz)/2 − dz² is −0.16, with z along the axis of Vzz; Ru2's d orbitals hold 7.46 electrons, and dxy + dx²−y² − (dxz + dyz)/2 − dz² is +0.02, with z along the axis of Vzz. These counts move charge from anions to cations, so they compare only between sites with like neighbours, and to about 0.03 electron. A positive imbalance makes Vzz more positive, but uneven p orbitals, which aren't counted, often outweigh it.", "The remaining notes are on the crystal's structure and ground state.", "The magnetic order is undecided, since the lowest states are too close to rank with confidence. DFT often gives a metal weak moments that the real one lacks, so this one's may not be real."]}, "run_times": {"this_property": ["r²SCAN single point with electric field gradients, 2 runs (9 atoms, spin-polarised): 71 s (1,296 k-points) and 3.5 min (3,072 k-points) on 16 vCPUs.", "r²SCAN single point (9 atoms, 640 k-points, spin-polarised): 48 s on 16 vCPUs (Intel Xeon).", "Together these used 88 vCPU-minutes."]}}